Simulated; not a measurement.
{"formula": "Rb2MgPu2Se6", "space_group": "C2/m", "property": "band gap", "method": {"name": "HSE06, without phonons or spin–orbit coupling", "program": "dft", "known_error": "We have no test on such magnets, and in our tests on four magnetic dioxides of actinides HSE06 missed the measured gap by 0.3 eV on average."}, "notes": ["The least direct gap is taken within one spin.", "Spin–orbit coupling, which is left out, splits a partly filled f shell, and may change this gap markedly.", "Coordinates of k are in the reciprocal axes of the conventional cell.", "The remaining notes are on the crystal's structure and ground state.", "A partly filled 5f shell has several states in r²SCAN, and a calculation can end in one that is up to 0.1 eV per atom above the lowest, with another gap and another ranking of the magnetic orders.", "r²SCAN puts the filled 5f levels of plutonium too high and the empty ones too low, so the real gap may be much wider than r²SCAN's.", "r²SCAN+rVV10 can choose the wrong magnetic order, or give one to a crystal that really has none."], "caution": "The crystal's structure or ground state is in some doubt; see the notes after the results.", "values": {"band_gap_eV": 1.32, "gap_type": "indirect", "valence_top_at": "Γ", "conduction_bottom_at": "zone-boundary point k = (0, 0, 0.5)", "least_direct_gap_eV": 1.35, "least_direct_gap_at": "Γ", "band_gap_with_spin_orbit_eV": null}, "structure": {"cell": {"a": 7.18, "b": 12.15, "c": 8.341, "beta": 105.75}, "sites": [["Rb", "4g", 0, 0.1667, 0], ["Mg", "2c", 0, 0, 0.5], ["Pu", "4h", 0, 0.3336, 0.5], ["Se", "4i", 0.2655, 0, 0.3095], ["Se", "8j", 0.2293, 0.1659, 0.6898]], "relaxed_in": "r²SCAN+rVV10", "starting_structure": "a calculated one from the Alexandria database"}, "ground_state": {"method": "r²SCAN+rVV10", "program": "dft", "energy_above_hull_meV_per_atom": 57, "band_gap_eV": 0.49, "band_gap_with_spin_orbit_eV": 0.35, "magnetic_order": "ferromagnetic"}, "notes_on_the_results": {"notes": ["Both edges belong to the majority spin.", "HSE06 with spin–orbit coupling isn't set up here for magnets. The change that the coupling makes in r²SCAN+rVV10 would leave a gap of 1.18 eV, but what it does to this partly filled shell there needn't hold in HSE06.", "The remaining notes are on the crystal's structure and ground state.", "The ground state's moments on plutonium are the spins alone, without the orbital moments that spin–orbit coupling brings. The real moments on plutonium, and their order, may be quite different, or they may vanish."]}, "run_times": {"this_property": ["HSE06 single point with band energies, 2 runs (11 atoms, 3×3×3 k-mesh, bands at 6 k-points, spin-polarised): 12 min each on 16 vCPUs (Intel Xeon).", "PBEsol+U single point, 2 runs (11 atoms, 8 k-points, spin-polarised): 28 s to 4.5 min each on 4 vCPUs (Intel Xeon).", "PBEsol+U search for the lowest filling of the orbitals (11 atoms, 8 k-points, spin-polarised, light settings): 7.6 min on 4 vCPUs (Intel Xeon).", "Together these used 7.2 vCPU-hours."]}}